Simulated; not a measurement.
{"title": "Diffusion of Hf through Ni₂Al₃, by Ni vacancies", "series": ["Guests in Ni₂Al₃, on the Ni site", "Hf in intermetallic compounds, on a host atom's site"], "method": "Plane-wave PAW DFT in our DFT code, in a neutral periodic cell of the ideal crystal, of fixed size, at 0 K, with no zero-point energy or spin–orbit coupling. The learned potential PET-MAD-S 1.6 proposed starting structures, and gives none of the values. r²SCAN relaxed them with quicker settings: a 2×2×2 k-mesh, a smearing of 0.2 eV, coarser grids, larger cores for a host's late metals, and plane waves that fade out around 390 eV. r²SCAN's energies are single points at those structures, on a 6×6×6 mesh (interpolated from a coarser one) with that cutoff at 510 eV and a search for lower electronic and magnetic states, and are extrapolated from a smearing of 0.1 eV to none. PBEsol, RPBE and optB86b-vdW gave single points on the coarse mesh, with spin only where r²SCAN has moments and with those structures stretched to each one's own lattice, and take r²SCAN's correction for the mesh.", "search": "The potential found 50 forms and tried 209 paths between them. r²SCAN then made 42 relaxations, screened the saddles that could matter by single points, and made 27 climbing-image elastic bands, from bent starts. No saddle's vibrations were calculated. The search allows one vacancy, within 5.8 Å of the guest, and at most one host atom on a wrong site, so it leaves out clusters of vacancies. This is diffusion through the perfect lattice, while in a real film grain boundaries are often much faster.", "definitions": "The migration barrier is the highest saddle of the lowest path found on which the guest can travel without end, over the defect's lowest form. The pair has to travel as a whole, so the vacancy must also get round the guest, or leave it and come back. A binding energy is positive where the two attract. The activation energies are the highest saddle over the lone guest on its site, with and without the cost of making the vacancy, and hold at low temperature while few guests are paired. But where a vacancy costs less than the binding energy, most guests on these sites are paired in equilibrium, so the one with equilibrium vacancies counts from the pair, and equals the migration barrier. Clusters aren't allowed for. A guest that prefers another sort of site has to pay that difference too. A removed host atom goes to a reservoir at either of two limits. Each is where the host meets that pure element (face-centred cubic Ni; face-centred cubic Al) or, if that comes first, where the other element's vacancies cost nothing. Each method has its own limits, which are named as in r²SCAN. These are outer bounds, which ignore antisites, the host's other compounds and any that the guest would form. A relaxation volume is by how much the defect would swell the crystal at a fixed shape (which the bulk modulus also assumes), and directions are on the conventional cell's three axes.", "known_errors": "Against measurements, the main method's activation energies with equilibrium vacancies, taken at a pure element's chemical potential or midway between the two and not at these records' narrower limits, were 51% off on average (2.25 eV, and at worst 101% too high, for Mo in MoSi₂) for 10 cases in TiC, ZrC, NbC, NiAl, MoSi₂, TiSi₂, CoSi₂ and TiN, and 9 were too high. That misses our mark for the values. The other functionals erred alike. The cell's size and the search's limits explain a part. The rest, which wasn't tested, is probably that real samples are off stoichiometry, and diffuse by clusters of defects or along boundaries. So diffusion in a real film may be many decades faster. The barrier wasn't checked apart from the other terms. In tests, a final mesh 1.6 times as dense moved 9 barriers by 0.01 eV on average (0.4% of their size, and 0.03 eV at most), and 21 vacancies' formation energies by 0.03 eV on average (1.4% of their size, and 0.13 eV at most). Cells of twice the size moved 14 barriers by 0.09 eV on average (3.0% of their size, and 0.39 eV at most), and 12 vacancies' formation energies by 0.07 eV on average (2.3% of their size, and 0.29 eV at most). VASP in our DFT code's place moved 7 barriers by 0.01 eV on average (0.3% of their size, and 0.02 eV at most), and 4 vacancies' formation energies by 0.01 eV on average (0.3% of their size, and 0.02 eV at most). The search can miss a lower path or form. Of 53 routes that a test searched again, twice as hard and with other potentials, 4 ended with a saddle or a resting form over 0.1 eV lower, and 2 with one that much higher, by up to 23% of the barrier. Binding energies are less sure in proportion. The denser mesh moved 7 of them by 0.03 eV on average (9% of their size, and 0.06 eV at most), and the larger cells moved 10 by 0.04 eV (10%, and 0.14 eV at most).", "doubts": ["Some of these results are doubtful; see the notes after them."], "host": {"name": "Ni₂Al₃", "structure": "Ni₂Al₃ type", "space_group": "P-3m1 (164)", "r²SCAN lattice constants, Å": [4.005, 4.005, 4.869], "r²SCAN bulk modulus, GPa": 145, "supercell": "90 sites, at least 11.96 Å from their images", "formation energy, eV per atom": {"r²SCAN": -0.64, "PBEsol": -0.62, "RPBE": -0.6, "optB86b-vdW": -0.62}, "r²SCAN mean Bader charges, e": {"Ni": -2.75, "Al": 1.83}, "r²SCAN chemical potentials, in eV from the pure elements'": {"Ni-rich": {"Ni": 0.0, "Al": -1.06}, "Al-rich": {"Ni": -1.6, "Al": 0.0}}}, "values": {"migration barrier, eV": {"r²SCAN": 2.55, "PBEsol": 2.25, "RPBE": 2.12, "optB86b-vdW": 2.18}, "vacancy's formation energy, eV": {"against pure Ni": {"r²SCAN": 2.1, "PBEsol": 2.05, "RPBE": 1.93, "optB86b-vdW": 1.96}, "Ni-rich": {"r²SCAN": 2.1, "PBEsol": 2.05, "RPBE": 1.93, "optB86b-vdW": 1.96}, "Al-rich": {"r²SCAN": 0.5, "PBEsol": 0.5, "RPBE": 0.44, "optB86b-vdW": 0.42}}, "activation energy with equilibrium vacancies, eV": {"Ni-rich": {"PBEsol": 2.64, "RPBE": 2.49, "optB86b-vdW": 2.56}, "Al-rich": {"r²SCAN": 2.55, "PBEsol": 2.25, "RPBE": 2.12, "optB86b-vdW": 2.18}}, "r²SCAN binding energy of a pair 4.15 Å apart, partly with the quicker settings, eV": 0.37, "the path's highest hop that moves the guest": {"in which": "an atom of Al moves 2.28 Å, the guest moves 1.98 Å and an atom of Al moves 1.97 Å", "its top over the lowest pair, eV": {"r²SCAN": 1.76, "PBEsol": 1.57, "RPBE": 1.54, "optB86b-vdW": 1.64}}, "directions": "That barrier is for travel within the (0 0 1) plane or any equivalent. A vacancy that goes further than 5.8 Å from the guest wasn't tried, and might open more directions at that barrier.", "migration barrier in all three dimensions (an upper bound), eV": {"r²SCAN": 2.7, "PBEsol": 2.44, "RPBE": 2.27, "optB86b-vdW": 2.38}}, "rates": {"about": "Each is log₁₀ of a rate in s⁻¹, as ν exp(−E/kT) with that functional's energy. ν is 5.2 THz, the frequency in a sine-shaped well of the limiting hop's r²SCAN height, length and mass. That leaves out the entropy and the number of equivalent hops, which can add two or more decades, and an error of 0.1 eV is 0.75 decades at 400 °C.", "one pair's passages over the highest saddle": {"100 °C": {"r²SCAN": -21.7, "PBEsol": -17.6, "RPBE": -15.9, "optB86b-vdW": -16.7}, "400 °C": {"r²SCAN": -6.4, "PBEsol": -4.1, "RPBE": -3.2, "optB86b-vdW": -3.6}, "800 °C": {"r²SCAN": 0.7, "PBEsol": 2.2, "RPBE": 2.8, "optB86b-vdW": 2.5}}}, "the lowest form, in r²SCAN": {"form": "The guest is on a site of Al, 0.68 Å from its centre. Empty or shared site: Ni (1.8 Å from the guest). An atom of Al (2.9 Å from the guest) stands on a site of Ni.", "guest's nearest atoms' distances, Å": {"Ni": [2.49, 2.49, 2.59, 2.59], "Al": [2.75, 2.75, 2.87, 2.89, 3.14, 3.14]}, "guest's moment, μB": 0.0, "relaxation volume, Å³": 11.8, "atoms around the guest (x y z from it, Å)": "Ni -0.45 -2.14 -1.19; Ni 1.63 1.46 -1.19; Ni -2.42 -0.90 0.21; Ni -0.43 2.55 0.21; Al -0.58 -2.33 1.33; Al 1.73 1.67 1.33; Al 1.61 -0.93 -2.18; Al -2.31 1.34 -1.11; Al -2.44 1.41 1.37; Al 1.51 -0.87 2.61; Al -2.42 -1.07 -2.23; Al -0.28 2.63 -2.23"}, "the highest saddle, in r²SCAN": {"on a hop in which": "an atom of Ni moves 2.71 Å", "guest's nearest atoms' distances, Å": {"Ni": [2.61, 2.67, 2.75, 2.95, 2.99, 3.02], "Al": [2.62, 2.64, 2.68, 2.69, 2.69, 2.72, 2.85, 2.92]}, "guest's Bader charge, e": 1.01, "guest's Bader volume, Å³": 14.4, "guest's moment, μB": 0.0, "relaxation volume, Å³": 15.9, "atoms around the guest (x y z from it, Å)": "Ni -0.03 2.19 -1.41; Al 2.27 1.23 -0.45; Al 0.09 -2.59 -0.54; Ni -1.86 0.01 -1.92; Al -2.19 -1.21 0.96; Al -2.17 1.56 -0.28; Al 0.06 2.47 1.08; Al 2.17 -1.27 1.03; Ni 2.02 -1.21 -1.42; Al 0.14 -0.56 -2.79; Al 0.01 -0.01 2.92; Ni -0.02 -2.25 1.90; Ni 1.96 1.10 1.97; Ni -1.96 1.11 2.02"}, "path": {"about": "Energies here are r²SCAN's with the quicker settings, over form A, which is the lowest with the final ones. These hops can be repeated without end, and each round advances the guest by 3.47 Å along [1 2 0] on average.", "forms": {"A": {"energy, eV": 0.0, "form": "The guest is on a site of Al, 0.68 Å from its centre. Empty or shared site: Ni (1.8 Å from the guest). An atom of Al (2.9 Å from the guest) stands on a site of Ni."}, "B": {"energy, eV": 0.24, "form": "The guest lies off the sites, 2.19 Å from the nearest. Empty or shared sites: Al (2.2 Å from the guest), Ni (2.7 Å from the guest), Ni (3.7 Å from the guest). An atom of Al (2.8 Å from the guest) lies off the sites, 2.46 Å from an atom of Ni."}, "C": {"energy, eV": 0.12, "form": "The guest lies off the sites, 2.42 Å from the nearest. Empty sites: Ni (3.9 Å from the guest), Ni (3.9 Å from the guest)."}, "D": {"energy, eV": 0.41, "form": "The guest lies off the sites, 2.39 Å from the nearest. Empty sites: Ni (2.9 Å from the guest), Ni (3.9 Å from the guest)."}, "E": {"energy, eV": 0.66, "form": "The guest is on a site of Al, 0.54 Å from its centre. Empty or shared sites: Ni (1.9 Å from the guest), Ni (2.2 Å from the guest). An atom of Al (2.9 Å from the guest) lies off the sites, 2.56 Å from an atom of Al."}, "F": {"energy, eV": 1.06, "form": "The guest is on a site of Al, 0.59 Å from its centre. Empty or shared sites: Ni (2.0 Å from the guest), Ni (2.1 Å from the guest). An atom of Al (2.8 Å from the guest) lies off the sites, 2.56 Å from an atom of Al."}}, "hops": [{"from": "A", "to": "B", "in which": "an atom of Al moves 1.79 Å and the guest moves 1.77 Å", "top, eV": 0.67}, {"from": "B", "to": "C", "in which": "an atom of Ni moves 2.7 Å", "top, eV": 2.08}, {"from": "C", "to": "D", "in which": "an atom of Ni moves 2.71 Å", "top, eV": 2.53}, {"from": "D", "to": "E", "in which": "the guest moves 2.19 Å and an atom of Al moves 2.15 Å", "top, eV": 1.4}, {"from": "E", "to": "F", "in which": "an atom of Al moves 2.28 Å, the guest moves 1.98 Å and an atom of Al moves 1.97 Å", "top, eV": 1.78}, {"from": "F", "to": "E", "in which": "an atom of Al moves 2.28 Å, the guest moves 1.98 Å and an atom of Al moves 1.97 Å", "top, eV": 1.78}, {"from": "E", "to": "D", "in which": "the guest moves 2.19 Å and an atom of Al moves 2.15 Å", "top, eV": 1.4}, {"from": "D", "to": "C", "in which": "an atom of Ni moves 2.71 Å", "top, eV": 2.53}, {"from": "C", "to": "B", "in which": "an atom of Ni moves 2.7 Å", "top, eV": 2.08}, {"from": "B", "to": "A", "in which": "an atom of Al moves 1.79 Å and the guest moves 1.77 Å", "top, eV": 0.67}]}, "notes_on_the_results": {"doubts": ["In r²SCAN the guest and a vacancy on the Ni sites still attract by 0.37 eV when 4.15 Å apart. If that comes from the cell's size, that site's solution, binding and activation energies are off by up to as much.", "A host atom's hop limits the path, and atoms can take wrong sites well under its top. Cycles with two host atoms on wrong sites weren't tried, so the barrier is an upper bound.", "The host's atoms are arranged otherwise in the lowest pair than round the lone vacancy. The other methods take r²SCAN's choice for each, which may itself make their binding energies differ."]}, "run_times": ["r²SCAN relaxation of the perfect supercell, in our DFT code (90 atoms): 26 s on 16 vCPUs (AMD EPYC).", "r²SCAN single points at the full cutoff, on the fine mesh with a search for lower electronic states, and on the coarse mesh, in our DFT code, 9 runs (89 to 90 atoms): 25 to 37 s each on one H100.", "single points in PBEsol, RPBE, optB86b-vdW, in our DFT code, 4 runs (89 to 90 atoms): 9 to 35 s each on one H100.", "relaxations of a reference crystal or molecule in each functional, in our DFT code, 8 runs (1 to 5 atoms): 6 to 34 s each on 8 vCPUs (AMD EPYC, Intel Xeon).", "a search for forms and paths with the learned potential PET-MAD-S 1.6, which only proposes structures (89 atoms): 3,605 s on 8 vCPUs (AMD EPYC).", "a stretch of the search for the lowest path, which is many r²SCAN relaxations and elastic bands, in our DFT code (89 atoms): 365 s on one H100.", "a search for single sites' forms with the learned potential PET-MAD-S 1.6, which only proposes structures, 2 runs (89 to 90 atoms): 76 to 301 s each on 4 vCPUs (AMD EPYC).", "r²SCAN relaxations of one site, in our DFT code, 2 runs (89 to 90 atoms): 40 to 50 s each on 8 vCPUs (AMD EPYC, AMD EPYC 9755)."]}